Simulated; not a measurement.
{"formula": "Ag5(PO4)Te", "space_group": "P4/nmm", "property": "infrared spectrum", "method": {"name": "r²SCAN, from the harmonic vibrations at Γ and the Born charges", "program": "dft", "known_error": "In our tests of r²SCAN on 200 measured infrared and Raman lines of 41 crystals, half of the frequencies were within 1.6% and nine in ten within 7%, soft ones worst, but no intensity was compared with a measurement."}, "notes": ["By symmetry, the optical modes are 6A1g + 4B1g + 3B2g + 9Eg, seen in Raman spectra alone; 6A2u + 8Eu, seen in infrared spectra alone; and 2A1u + 2A2g + 3B1u + 3B2u, seen in neither.", "Only a few kinds of bond are examined in naming a mode's motion, so it may also stretch others.", "The lines are at their harmonic, transverse frequencies. Stability away from Γ wasn't calculated. Intensities are areas, averaged over directions and for a mole of the formula as it's written. A relative one has the largest as 100, and is null where symmetry forbids the line. Brackets give the direction of the field that is absorbed. Only the main shares of the kinetic energy are given.", "The values leave out spin–orbit coupling.", "The remaining notes are on the crystal's structure and ground state.", "r²SCAN puts Cu's and Ag's filled d levels too high, so such a compound's gap is typically 0.8 to 1.5 eV too narrow, and can close."], "values": {"infrared_active_lines": 14, "strongest_line_cm-1": 969, "its_intensity_km_per_mol": 2122, "total_intensity_km_per_mol": 5285, "highest_polar_longitudinal_frequency_cm-1": 1017, "lines": [{"frequency_cm-1": 30, "symmetry": "B1g", "relative_intensity": null, "raman_active": true, "kinetic_energy": "Ag 84%"}, {"frequency_cm-1": 41, "symmetry": "A2g", "relative_intensity": null, "raman_active": false, "kinetic_energy": "Ag 99%"}, {"frequency_cm-1": 41, "symmetry": "Eu (⊥ c)", "relative_intensity": 0, "raman_active": false, "kinetic_energy": "Ag 82%, Te 17%"}, {"frequency_cm-1": 42, "symmetry": "A1u", "relative_intensity": null, "raman_active": false, "kinetic_energy": "Ag 100%"}, {"frequency_cm-1": 45, "symmetry": "Eg", "relative_intensity": null, "raman_active": true, "kinetic_energy": "Ag 87%"}, {"frequency_cm-1": 53, "symmetry": "Eg", "relative_intensity": null, "raman_active": true, "kinetic_energy": "Ag 95%"}, {"frequency_cm-1": 56, "symmetry": "A1g", "relative_intensity": null, "raman_active": true, "kinetic_energy": "Ag 80%, Te 20%"}, {"frequency_cm-1": 58, "symmetry": "B1u", "relative_intensity": null, "raman_active": false, "kinetic_energy": "Ag 100%"}, {"frequency_cm-1": 59, "symmetry": "Eu (⊥ c)", "relative_intensity": 4, "raman_active": false, "kinetic_energy": "Ag 81%, Te 17%"}, {"frequency_cm-1": 68, "symmetry": "A2u (∥ c)", "relative_intensity": 2, "raman_active": false, "kinetic_energy": "Ag 65%, Te 30%"}, {"frequency_cm-1": 68, "symmetry": "B2g", "relative_intensity": null, "raman_active": true, "kinetic_energy": "Ag 100%"}, {"frequency_cm-1": 78, "symmetry": "Eg", "relative_intensity": null, "raman_active": true, "kinetic_energy": "Ag 68%, Te 26%"}, {"frequency_cm-1": 83, "symmetry": "Eu (⊥ c)", "relative_intensity": 0, "raman_active": false, "kinetic_energy": "Ag 81%"}, {"frequency_cm-1": 86, "symmetry": "B2u", "relative_intensity": null, "raman_active": false, "kinetic_energy": "Ag 100%"}, {"frequency_cm-1": 88, "symmetry": "Eg", "relative_intensity": null, "raman_active": true, "kinetic_energy": "Ag 92%"}, {"frequency_cm-1": 89, "symmetry": "A1g", "relative_intensity": null, "raman_active": true, "kinetic_energy": "Ag 57%, Te 43%"}, {"frequency_cm-1": 103, "symmetry": "A2u (∥ c)", "relative_intensity": 0, "raman_active": false, "kinetic_energy": "Ag 100%"}, {"frequency_cm-1": 103, "symmetry": "A1g", "relative_intensity": null, "raman_active": true, "kinetic_energy": "Ag 99%"}, {"frequency_cm-1": 106, "symmetry": "B1u", "relative_intensity": null, "raman_active": false, "kinetic_energy": "Ag 92%"}, {"frequency_cm-1": 125, "symmetry": "B2g", "relative_intensity": null, "raman_active": true, "kinetic_energy": "Ag 99%"}, {"frequency_cm-1": 156, "symmetry": "Eu (⊥ c)", "relative_intensity": 2, "raman_active": false, "kinetic_energy": "Ag 44%, Te 30%, O 21%"}, {"frequency_cm-1": 157, "symmetry": "Eg", "relative_intensity": null, "raman_active": true, "kinetic_energy": "Te 58%, Ag 30%"}, {"frequency_cm-1": 164, "symmetry": "A2u (∥ c)", "relative_intensity": 0, "raman_active": false, "kinetic_energy": "Te 53%, Ag 29%"}, {"frequency_cm-1": 165, "symmetry": "B1g", "relative_intensity": null, "raman_active": true, "kinetic_energy": "O 59%, P 25%, Ag 16%", "motion": "shifts PO₄ groups"}, {"frequency_cm-1": 168, "symmetry": "Eu (⊥ c)", "relative_intensity": 23, "raman_active": false, "kinetic_energy": "O 39%, Ag 38%, P 17%", "motion": "stretches Ag–O"}, {"frequency_cm-1": 178, "symmetry": "Eg", "relative_intensity": null, "raman_active": true, "kinetic_energy": "O 72%, P 16%", "motion": "stretches Ag–O"}, {"frequency_cm-1": 182, "symmetry": "A1g", "relative_intensity": null, "raman_active": true, "kinetic_energy": "Ag 64%, Te 36%"}, {"frequency_cm-1": 202, "symmetry": "A2g", "relative_intensity": null, "raman_active": false, "kinetic_energy": "O 99%", "motion": "turns PO₄ groups"}, {"frequency_cm-1": 210, "symmetry": "A2u (∥ c)", "relative_intensity": 16, "raman_active": false, "kinetic_energy": "O 44%, Ag 35%, P 21%", "motion": "shifts PO₄ groups"}, {"frequency_cm-1": 214, "symmetry": "Eu (⊥ c)", "relative_intensity": 7, "raman_active": false, "kinetic_energy": "O 93%", "motion": "turns PO₄ groups"}, {"frequency_cm-1": 237, "symmetry": "Eg", "relative_intensity": null, "raman_active": true, "kinetic_energy": "O 65%, Ag 19%, P 16%", "motion": "stretches Ag–O"}, {"frequency_cm-1": 289, "symmetry": "B1u", "relative_intensity": null, "raman_active": false, "kinetic_energy": "O 92%", "motion": "turns PO₄ groups"}, {"frequency_cm-1": 400, "symmetry": "B2u", "relative_intensity": null, "raman_active": false, "kinetic_energy": "O 100%", "motion": "bends PO₄ groups"}, {"frequency_cm-1": 424, "symmetry": "A1g", "relative_intensity": null, "raman_active": true, "kinetic_energy": "O 99%", "motion": "bends PO₄ groups"}, {"frequency_cm-1": 439, "symmetry": "A1u", "relative_intensity": null, "raman_active": false, "kinetic_energy": "O 100%", "motion": "bends PO₄ groups"}, {"frequency_cm-1": 474, "symmetry": "B2g", "relative_intensity": null, "raman_active": true, "kinetic_energy": "O 99%", "motion": "bends PO₄ groups"}, {"frequency_cm-1": 517, "symmetry": "B1g", "relative_intensity": null, "raman_active": true, "kinetic_energy": "O 74%, P 26%", "motion": "bends PO₄ groups"}, {"frequency_cm-1": 529, "symmetry": "A2u (∥ c)", "relative_intensity": 13, "raman_active": false, "kinetic_energy": "O 75%, P 25%", "motion": "bends PO₄ groups"}, {"frequency_cm-1": 545, "symmetry": "Eu (⊥ c)", "relative_intensity": 25, "raman_active": false, "kinetic_energy": "O 75%, P 24%", "motion": "bends PO₄ groups"}, {"frequency_cm-1": 551, "symmetry": "Eg", "relative_intensity": null, "raman_active": true, "kinetic_energy": "O 79%, P 20%", "motion": "bends PO₄ groups"}, {"frequency_cm-1": 901, "symmetry": "B2u", "relative_intensity": null, "raman_active": false, "kinetic_energy": "O 100%", "motion": "stretches P–O symmetrically"}, {"frequency_cm-1": 907, "symmetry": "A1g", "relative_intensity": null, "raman_active": true, "kinetic_energy": "O 100%", "motion": "stretches P–O symmetrically"}, {"frequency_cm-1": 942, "symmetry": "B1g", "relative_intensity": null, "raman_active": true, "kinetic_energy": "O 57%, P 43%", "motion": "stretches P–O antisymmetrically"}, {"frequency_cm-1": 969, "symmetry": "Eu (⊥ c)", "relative_intensity": 100, "raman_active": false, "kinetic_energy": "O 57%, P 43%", "motion": "stretches P–O antisymmetrically"}, {"frequency_cm-1": 972, "symmetry": "Eg", "relative_intensity": null, "raman_active": true, "kinetic_energy": "O 57%, P 43%", "motion": "stretches P–O antisymmetrically"}, {"frequency_cm-1": 987, "symmetry": "A2u (∥ c)", "relative_intensity": 57, "raman_active": false, "kinetic_energy": "O 57%, P 43%", "motion": "stretches P–O antisymmetrically"}]}, "structure": {"origin_choice": 2, "cell": {"a": 6.986, "c": 7.387}, "sites": [["Ag", "2c", 0.25, 0.25, 0.0347], ["Ag", "8j", 0.0283, 0.0283, 0.2982], ["P", "2a", 0.75, 0.25, 0], ["O", "8i", 0.25, 0.5673, 0.8807], ["Te", "2c", 0.25, 0.25, 0.5112]], "relaxed_in": "r²SCAN", "starting_structure": "a calculated one from the Materials Project"}, "ground_state": {"method": "r²SCAN", "program": "dft", "energy_above_hull_meV_per_atom": 0, "magnetic_order": "none"}, "notes_on_the_results": {"notes": ["The Born charges, as means over directions and each element's atoms, are 1.29 for Ag, 3.62 for P, −2.20 for O and −1.28 for Te. A line's dipole needn't follow from the mean Born charges, since their principal values run from 1.02 to 1.73 for Ag, from −3.00 to −1.74 for O and from −1.59 to −0.65 for Te."]}, "run_times": {"this_property": ["r²SCAN DFPT Γ-point phonons, permittivity and Born charges with their ground state (22 atoms, 5×5×5 k-mesh, 8×8×8 k-mesh for the density and further k-points of its own for the field's response): 7.9 min on 16 vCPUs (AMD EPYC)."]}}